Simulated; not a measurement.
{"guest": "P", "face": "ScSi(010)", "about": "P in place of Si, from the face inwards. That bears on whether it gathers at the face of a growing film of ScSi, or is buried in it. The face was cut from the crystal with a = 3.98, b = 9.87, c = 3.66 Å, with Sc outermost.", "method": "Plane-wave PAW DFT in VASP 6.6.1, with its usual datasets at 450 eV. rev-vdW-DF2 made the structures, from the proposals of the learned potential PET-MAD. RPBE, BEEF-vdW and r²SCAN+rVV10 are single points on those, with all lengths scaled to each one's own lattice. The face is an ideal one, in a small cell with no other defect, and energies are electronic unless they say otherwise. The slab is Sc24Si24, 12.5 Å thick with its lowest 16 atoms held, in a cell of 0.58 nm² by 26.1 Å. Its k-mesh is 3×3 for structures and 4×4 shifted for energies, which are extrapolated from a Gaussian smearing of 0.2 eV, and have a dipole correction. The slab's runs have no spin, and each state was tested for a magnet from one start in rev-vdW-DF2. Against rev-vdW-DF2's, lengths are +1.2% in RPBE, +0.1% in BEEF-vdW, +0.2% in r²SCAN+rVV10. The guest is counted from PH3 less 3/2 H2, in the gas, and the atom that it replaces from solid Si, which needn't be in equilibrium with this compound.", "search": "One Si atom was replaced in each of 3 of its planes. At each site, PET-MAD relaxed 32 starts up to 1.5 Å off the site, and DFT the lowest one or two that stayed within 2.4 Å of it and left the other atoms on theirs. Any structure in which whole planes of the film had slid was set aside, even if lower, since these values are for the unfaulted film. The guest may be lower between the atoms, on top of the face, or where a neighbour has filled the site, none of which is sought here, and nor is any barrier.", "known_errors": ["Our check against measurements, mostly quoted ones, had only lone atoms in pure metals, with no halogen and only two on a lattice site. It added the interstitials' zero-point energies. For the deepest H's energy against the enthalpy of solution in the bulk, in 14 cases (H), rev-vdW-DF2 was off by a mean 0.11 eV (24% of their mean size), and by 21% in the changes between them, which met our mark. The first figure is 42% in RPBE, 52% in BEEF-vdW and 23% in r²SCAN+rVV10. For the face's state against the deepest, beside the enthalpy of segregation, in 15 cases (C, S, Si and H), rev-vdW-DF2 was off by a mean 0.29 eV (23% of their mean size), and by 56% in the changes between them, which missed our mark. The first figure is 25% in RPBE, 25% in BEEF-vdW and 30% in r²SCAN+rVV10. Those on a lattice site were off by 0.70 eV (50%) and 0.75 eV (79%), against measurements that we had marked beforehand as weak.", "In random samples, the differences between a case's states and tops moved by a mean 0.01 eV (1% of their mean size) and at most 0.10 eV, in 174 cases, with two more k-points each way in rev-vdW-DF2. Lone atoms' formation energies then moved by a mean 0.01 eV (1% of their mean size) and at most 0.14 eV, in 171 cases. The Bader charges' grid wasn't tested.", "Our DFT code, a second code with its own datasets, differed on the energies between states and tops by a mean 0.02 eV (1% of their mean size) and at most 0.14 eV, in 122 cases, and in r²SCAN+rVV10 by a mean 0.02 eV (1% of their mean size) and at most 0.15 eV, in 122 cases. It didn't repeat the formation energies.", "On lattice sites, a larger slab moved those differences in rev-vdW-DF2 by a mean 0.11 eV (13% of their mean size) and at most 0.53 eV, in 18 cases, and the formation energies by a mean 0.09 eV (5% of their mean size) and at most 0.59 eV, in 20 cases.", "Between the atoms, a larger slab moved those differences in rev-vdW-DF2 by a mean 0.08 eV (4% of their mean size) and at most 0.37 eV, in 9 cases, and the formation energies by a mean 0.05 eV (4% of their mean size) and at most 0.20 eV, in 9 cases.", "With three times the starts, on the same potential, 1 of 119 states and 1 of 15 tops were new or over 0.05 eV lower."], "sites": [{"site_under_the_outermost_atoms_Å": 0.4, "the_guest_lies": "in the site", "formation_energy_eV": {"rev-vdW-DF2": -0.87, "RPBE": -0.32, "BEEF-vdW": -0.68, "r²SCAN+rVV10": -0.7, "range": "0.55 eV, 86% of their mean size", "signs": "agree"}, "energy_over_that_at_5.4_Å_eV": {"rev-vdW-DF2": 0.1, "RPBE": 0.08, "BEEF-vdW": 0.08, "r²SCAN+rVV10": 0.14, "range": "0.06 eV, of values near zero", "signs": "agree"}, "in_rev-vdW-DF2": {"move_off_the_site_Å": 0.14, "height_over_the_clean_face's_outermost_atoms_Å": -0.26, "nearest_neighbours_Å": {"Si": [2.65, 2.65], "Sc": [2.66, 2.66, 2.66, 2.66, 3.06, 3.06]}, "bader_charge_e": -1.52, "largest_move_of_a_film_atom_Å": 0.08, "it_and_its_neighbours_Å": "P 0.00 0.00 -0.26; Si 0.00 1.87 -2.13; Si 0.00 -1.87 -2.13; Sc 1.93 1.81 -0.01; Sc -1.93 1.81 -0.01; Sc -1.93 -1.81 -0.01; Sc 1.93 -1.81 -0.01; Sc 1.96 0.00 -2.60; Sc -1.96 0.00 -2.60"}}, {"site_under_the_outermost_atoms_Å": 2.1, "the_guest_lies": "in the site", "formation_energy_eV": {"rev-vdW-DF2": -0.96, "RPBE": -0.38, "BEEF-vdW": -0.73, "r²SCAN+rVV10": -0.81, "range": "0.58 eV, 81% of their mean size", "signs": "agree"}, "energy_over_that_at_5.4_Å_eV": {"rev-vdW-DF2": 0.02, "RPBE": 0.01, "BEEF-vdW": 0.03, "r²SCAN+rVV10": 0.03, "range": "0.02 eV, of values near zero", "signs": "too near zero to tell"}, "in_rev-vdW-DF2": {"move_off_the_site_Å": 0.13, "height_over_the_clean_face's_outermost_atoms_Å": -2.2, "nearest_neighbours_Å": {"Sc": [2.63, 2.69, 2.69, 2.69, 2.69, 2.89, 2.89], "Si": [2.64, 2.65]}, "bader_charge_e": -1.64, "largest_move_of_a_film_atom_Å": 0.08, "it_and_its_neighbours_Å": "P 0.00 0.00 -2.20; Sc 0.00 0.00 -4.83; Si 0.00 1.86 -0.33; Si 0.00 -1.87 -0.32; Sc 1.94 1.81 -2.63; Sc -1.94 1.81 -2.63; Sc 1.94 -1.81 -2.63; Sc -1.94 -1.81 -2.63; Sc 1.94 0.00 -0.06; Sc -1.94 0.00 -0.06"}}, {"site_under_the_outermost_atoms_Å": 5.4, "the_guest_lies": "in the site", "formation_energy_eV": {"rev-vdW-DF2": -0.97, "RPBE": -0.39, "BEEF-vdW": -0.76, "r²SCAN+rVV10": -0.84, "range": "0.58 eV, 78% of their mean size", "signs": "agree"}, "in_rev-vdW-DF2": {"move_off_the_site_Å": 0.04, "height_over_the_clean_face's_outermost_atoms_Å": -5.35, "nearest_neighbours_Å": {"Si": [2.5, 2.5], "Sc": [2.69, 2.71, 2.71, 2.71, 2.71, 2.96, 2.96]}, "bader_charge_e": -1.67, "largest_move_of_a_film_atom_Å": 0.04, "it_and_its_neighbours_Å": "P 0.00 0.00 -5.35; Si 0.00 -1.85 -7.03; Si 0.00 1.85 -7.03; Sc 0.00 0.00 -2.66; Sc 1.96 1.81 -4.84; Sc 1.96 -1.81 -4.84; Sc -1.96 1.81 -4.84; Sc -1.96 -1.81 -4.84; Sc -1.97 0.00 -7.56; Sc 1.97 0.00 -7.56"}}], "doubts": ["Some of these results are doubtful; see the notes after them."], "notes_on_the_results": {"doubts": ["The state at 2.1 Å may be a magnet, as its test with spin gave no usable energy.", "The state at 5.4 Å may be a magnet, as its test with spin gave no usable energy."]}, "run_times": ["rev-vdW-DF2 single points on a crystal at several volumes in VASP, 2 runs (2 to 4 atoms): 395 to 665 s each on 16 vCPUs (AMD EPYC).", "RPBE single points on a crystal at several volumes in VASP, 2 runs (2 to 4 atoms): 23 to 237 s each on 16 vCPUs (AMD EPYC).", "BEEF-vdW single points on a crystal at several volumes in VASP, 2 runs (2 to 4 atoms): 395 to 801 s each on 16 vCPUs (AMD EPYC, Intel Xeon).", "r²SCAN+rVV10 single points on a crystal at several volumes in VASP, 2 runs (2 to 4 atoms): 367 to 716 s each on 16 vCPUs (AMD EPYC, Intel Xeon).", "a search with the learned potential PET-MAD, 4 runs (48 atoms): 38 to 68 s each on 16 vCPUs (AMD EPYC, Intel Xeon).", "rev-vdW-DF2 relaxation of a slab in VASP, with the learned potential PET-MAD choosing the steps, 5 runs (48 atoms): 479 to 1,222 s each on 16 vCPUs (AMD EPYC, Intel Xeon).", "rev-vdW-DF2 single point on a slab in VASP, with Bader's charges by critic2, 4 runs (48 atoms): 372 to 671 s each on 16 vCPUs (Intel Xeon).", "RPBE, BEEF-vdW and r²SCAN+rVV10 single points on a slab in VASP, 4 runs (48 atoms): 854 to 1,931 s each on 16 vCPUs (AMD EPYC, Intel Xeon).", "rev-vdW-DF2 test for spin in VASP, 4 runs (48 atoms): 1,075 to 6,662 s each on 16 vCPUs (AMD EPYC, Intel Xeon).", "rev-vdW-DF2 relaxation of a molecule, and its single points in four functionals, in VASP, 2 runs (2 to 4 atoms): 132 to 197 s each on 16 vCPUs (AMD EPYC)."]}